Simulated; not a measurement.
{"material": "amorphous SiO₂/largely crystalline HfO₂ with an oxide layer of 50% Mg and 50% Po, at 10.9×10¹⁴ cations/cm²", "family": "thinner and thicker dipole layers between amorphous silica and largely crystalline hafnia", "design": {"dopant": "Mg", "codopant": "Po", "share": 50, "cations": 12}, "added_cations_1e14_per_cm2": {"Mg": 5.44, "Po": 5.44}, "method": "Learned potentials made this structure. NEP89 quenched the two films, and PET-MAD relaxed them, and then, with every mass set to 25 u, melted the middle of the stack at 5000 K, held it at 3200 K for 4.5 ps, cooled it to 1400 K in 9 ps and then to 100 K, and relaxed it. r²SCAN at 500 eV (PAW, Γ point, dipole correction) then relaxed it for up to 12 steps, towards 0.12 eV/Å. Atoms tagged 0 stayed where the potentials put them, and those tagged 2 moved as one body. The undoped stacks' and crystalline oxides' values were calculated beforehand in the DFT code, with the same PAW files. A threshold shift is the vacuum step of a blank, which is the same stack with a layer of HfO₂, less this stack's. The blank's layer has as many cations as this one. What HSE06 adds to the blank is taken from a blank with eight. No cell was tested for whether bonds still join the silica to the hafnia.", "check_against_measurements": "At this dose the method failed its check. With La, Al and Y, mean shifts from the blank were 0.37 V off, where predicting no shift gives 0.29, though the three came out in the measured order. From the stack with no layer, which wasn't the check's zero, they were 0.20 V off. The measured values were interpolated or scaled from other doses, and the other elements and quantities are unchecked at this one. Measured with Mg alone, in other stacks: −0.2 V (Ritzenthaler et al., ICICDT 2015) and −0.5 V (Sato et al., VLSI Symposium 2008), both at unknown doses. No measured shift was compared for Po.", "limits": "There is no silicon channel, gate metal or fixed charge, and the layer was put at the interface by hand. The potentials have no explicit long-range electrostatics. PET-MAD's energies favour large dipoles more than r²SCAN's do, so it probably exaggerates differences between layers. The slab's free faces can set its gap. The melt's height is fixed by an assumed volume for each oxide, which the added thickness mostly repeats.", "note": "This is one small glass. Its step scatters from glass to glass by 0.6 to 1.2 V, depending on the layer, so only the mean of many is a prediction. A state's shares are as the DFT code divides it among the atoms, and another division would give other shares.", "zero_of_the_shifts": "The blank only adds HfO₂ to HfO₂, which should shift nothing, yet its vacuum step lies 0.41 ± 0.05 V from that of the stack with no layer, for an unknown cause. So the zero of these shifts is unsure by about that much, and those from the blank were mostly more negative than the measured ones.", "threshold_shift_of_all_cells_V": {"mean": -0.661, "standard_error": 0.072, "cells": 127, "mean_from_the_stack_with_no_layer": -0.252}, "r2SCAN": {"vacuum_step_hafnia_less_silica_eV": -1.465, "slab_gap_eV": 2.715, "highest_filled_state_shares": {"O": 0.91, "Si": 0.0, "Hf": 0.03, "Po": 0.05, "Mg": 0.01}, "lowest_empty_state_shares": {"O": 0.46, "Si": 0.02, "Hf": 0.01, "Po": 0.5, "Mg": 0.01}, "threshold_shift_V": -0.466, "largest_force_left_eV_per_angstrom": 0.559, "dopants": {"Mg": {"effective_coordination_number": 4.35, "oxygen_bond_angstrom": 2.012, "share_of_its_oxygens_on_Si": 0.33, "share_of_its_oxygens_on_Hf": 0.67}, "Po": {"effective_coordination_number": 3.84, "oxygen_bond_angstrom": 2.104, "share_of_its_oxygens_on_Si": 0.5, "share_of_its_oxygens_on_Hf": 0.42}}, "Si_O_Si_bridges": 40, "oxygens_on_one_Si": 16, "O_O_bonds": 0}, "structure_from_the_learned_potentials": {"cell_angstrom": [10.5, 10.5, 30.0], "elements": "O O O Si O Si O Si O O O Si Si O Si O Si O O Si O O O Si Si O O O Si Si O Si O Si O Si O Si O Si O O Si O Si O O O O Si O O O O O O O O O O Si O Si O Si O O O O O Si O O O O O Hf O Hf Hf Hf Hf O O O O Hf O O Hf O O Hf O O Hf O O Hf O O O Hf O O O O Hf O Hf Hf O O O Hf O Hf O Hf O Hf O O Hf O O O O O O O O O O Hf Hf O Hf O Hf O O Hf O O O Po O O Mg O O O Po O O O Po O O O Po Mg Mg Mg O Mg O Po Po O O O Mg", "tags": "000101100101110000010110110111000110101010011011010010101100001101010001111121112211212122222212221121112121221222111212111222212112112122122112111111111111111111111111111111", "positions_angstrom": [[5.747, 2.725, 7.721], [1.735, 3.892, 5.752], [0.318, 4.396, 7.898], [6.349, 3.001, 9.218], [6.294, 5.914, 7.581], [3.081, 8.372, 13.528], [3.292, 4.487, 11.828], [0.259, 4.372, 6.271], [9.318, 0.576, 5.49], [8.321, 4.694, 12.246], [5.131, 6.697, 5.485], [7.177, 9.336, 12.222], [0.721, 4.891, 9.369], [7.466, 3.0, 14.578], [8.843, 1.992, 6.15], [10.344, 5.91, 5.868], [7.461, 5.685, 8.683], [9.013, 8.357, 6.13], [1.593, 8.544, 7.854], [5.231, 7.606, 11.325], [6.5, 4.325, 5.53], [5.327, 8.661, 10.076], [6.611, 7.833, 12.124], [5.953, 2.95, 6.132], [1.442, 7.909, 9.342], [8.535, 9.265, 13.084], [3.918, 0.04, 8.717], [9.914, 5.168, 10.241], [8.854, 5.841, 11.227], [4.096, 8.925, 9.065], [9.634, 3.344, 5.661], [9.035, 6.769, 6.332], [1.346, 0.962, 8.523], [1.956, 3.602, 11.728], [6.098, 10.314, 12.941], [6.416, 5.857, 5.951], [0.21, 8.42, 10.225], [2.049, 9.017, 6.372], [7.054, 1.688, 9.801], [10.226, 0.905, 8.554], [5.29, 3.531, 10.352], [4.352, 7.884, 7.824], [3.193, 3.701, 6.48], [1.545, 6.287, 9.252], [4.871, 4.608, 11.548], [0.735, 9.336, 5.514], [2.831, 8.47, 9.974], [9.683, 5.205, 14.694], [9.304, 1.963, 7.719], [8.184, 1.036, 10.762], [8.743, 6.346, 7.905], [9.842, 10.011, 7.827], [0.849, 4.287, 12.68], [4.4, 3.028, 5.567], [7.668, 6.342, 10.194], [3.531, 5.275, 6.961], [5.566, 4.41, 12.97], [2.292, 2.071, 12.213], [7.236, 1.981, 5.815], [2.794, 10.474, 6.479], [9.833, 9.723, 6.227], [7.792, 6.409, 5.377], [9.134, 9.358, 15.565], [9.943, 4.34, 17.336], [3.943, 6.858, 6.587], [9.676, 1.046, 10.08], [7.516, 4.09, 9.0], [9.695, 6.905, 12.242], [2.828, 7.73, 5.774], [3.059, 2.506, 7.602], [2.815, 0.906, 7.832], [7.71, 9.975, 10.823], [2.269, 2.734, 21.024], [0.528, 1.869, 15.454], [5.834, 5.538, 20.508], [1.638, 7.617, 13.286], [0.516, 5.688, 24.193], [3.857, 8.062, 14.857], [9.012, 3.882, 19.178], [9.272, 9.174, 19.235], [2.266, 8.353, 23.088], [7.514, 5.689, 24.193], [9.282, 2.72, 21.0], [0.65, 8.335, 19.325], [7.516, 6.941, 22.609], [9.109, 8.05, 20.98], [9.265, 8.352, 23.091], [7.528, 5.256, 18.513], [7.513, 4.217, 22.805], [5.762, 3.101, 23.095], [0.514, 9.467, 22.805], [9.263, 4.541, 24.62], [7.516, 0.436, 24.199], [7.513, 1.69, 22.617], [3.939, 8.357, 19.235], [0.515, 0.436, 24.199], [5.769, 9.789, 24.62], [2.265, 4.539, 24.623], [0.423, 2.439, 17.295], [0.59, 3.305, 19.34], [7.517, 9.47, 22.802], [6.912, 5.574, 15.615], [7.596, 6.662, 20.38], [7.105, 2.982, 19.713], [5.76, 1.733, 24.571], [9.33, 5.549, 20.332], [2.263, 6.981, 24.561], [0.664, 1.439, 20.452], [5.764, 6.984, 24.563], [4.013, 5.689, 24.191], [4.191, 6.691, 20.369], [4.011, 4.216, 22.803], [9.263, 9.788, 24.623], [9.266, 1.731, 24.571], [2.152, 9.535, 18.65], [2.125, 10.479, 20.587], [5.737, 9.599, 19.317], [2.262, 1.729, 24.574], [2.582, 3.983, 19.399], [5.762, 4.543, 24.617], [5.759, 4.171, 18.727], [9.524, 0.189, 20.609], [5.803, 8.13, 20.948], [2.262, 3.098, 23.098], [0.514, 6.94, 22.608], [4.015, 6.941, 22.608], [2.267, 9.787, 24.618], [4.106, 5.489, 18.578], [9.267, 6.982, 24.565], [3.903, 0.408, 18.858], [9.011, 2.052, 18.069], [0.514, 1.689, 22.616], [7.599, 10.475, 19.053], [5.059, 6.08, 10.874], [9.263, 3.101, 23.097], [5.689, 4.17, 14.994], [4.012, 1.69, 22.616], [5.767, 8.353, 23.089], [2.311, 5.836, 20.439], [4.017, 0.436, 24.198], [4.019, 9.469, 22.804], [7.495, 8.022, 18.918], [7.746, 1.301, 20.561], [0.515, 4.216, 22.806], [8.599, 7.84, 15.307], [5.832, 0.0, 17.291], [4.069, 7.029, 16.656], [2.466, 2.932, 17.642], [2.264, 7.587, 17.211], [0.565, 5.982, 13.518], [8.11, 0.118, 15.343], [0.026, 9.469, 14.668], [1.513, 3.702, 10.15], [10.439, 8.887, 12.36], [9.403, 9.52, 17.187], [2.639, 10.316, 16.661], [0.834, 0.69, 18.493], [4.149, 1.238, 16.997], [2.739, 10.052, 13.532], [4.375, 3.085, 19.722], [4.074, 5.312, 15.528], [8.716, 6.035, 16.377], [7.125, 1.111, 14.009], [0.417, 6.709, 20.583], [3.849, 1.293, 20.67], [4.025, 8.098, 12.273], [7.843, 0.672, 17.214], [8.228, 1.66, 12.26], [4.062, 0.956, 12.607], [9.227, 3.381, 13.568], [4.767, 1.862, 14.243], [5.792, 0.506, 20.72], [5.655, 3.295, 16.907], [1.429, 0.196, 15.135]]}, "structure_after_r2SCAN": {"cell_angstrom": [10.5, 10.5, 30.0], "elements": "O O O Si O Si O Si O O O Si Si O Si O Si O O Si O O O Si Si O O O Si Si O Si O Si O Si O Si O Si O O Si O Si O O O O Si O O O O O O O O O O Si O Si O Si O O O O O Si O O O O O Hf O Hf Hf Hf Hf O O O O Hf O O Hf O O Hf O O Hf O O Hf O O O Hf O O O O Hf O Hf Hf O O O Hf O Hf O Hf O Hf O O Hf O O O O O O O O O O Hf Hf O Hf O Hf O O Hf O O O Po O O Mg O O O Po O O O Po O O O Po Mg Mg Mg O Mg O Po Po O O O Mg", "tags": "000101100101110000010110110111000110101010011011010010101100001101010001111121112211212122222212221121112121221222111212111222212112112122122112111111111111111111111111111111", "positions_angstrom": [[5.747, 2.725, 7.721], [1.735, 3.892, 5.752], [0.318, 4.396, 7.898], [6.356, 2.987, 9.198], [6.294, 5.914, 7.581], [3.018, 8.305, 13.412], [3.245, 4.568, 11.738], [0.259, 4.372, 6.271], [9.318, 0.576, 5.49], [8.287, 4.615, 12.162], [5.131, 6.697, 5.485], [7.12, 9.314, 12.14], [0.722, 4.901, 9.367], [7.466, 2.845, 14.5], [8.843, 1.992, 6.15], [10.344, 5.91, 5.868], [7.461, 5.685, 8.683], [9.013, 8.357, 6.13], [1.593, 8.544, 7.854], [5.215, 7.545, 11.274], [6.5, 4.325, 5.53], [5.315, 8.627, 10.051], [6.56, 7.81, 12.114], [5.953, 2.95, 6.132], [1.439, 7.885, 9.331], [8.452, 9.273, 13.033], [3.918, 0.04, 8.717], [9.922, 5.239, 10.219], [8.824, 5.815, 11.219], [4.078, 8.924, 9.055], [9.634, 3.344, 5.661], [9.035, 6.769, 6.332], [1.346, 0.962, 8.523], [1.924, 3.655, 11.748], [6.029, 10.344, 12.791], [6.416, 5.857, 5.951], [0.161, 8.344, 10.175], [2.049, 9.017, 6.372], [7.056, 1.681, 9.802], [10.226, 0.905, 8.554], [5.18, 3.476, 10.213], [4.352, 7.884, 7.824], [3.193, 3.701, 6.48], [1.596, 6.267, 9.234], [4.821, 4.525, 11.434], [0.735, 9.336, 5.514], [2.803, 8.503, 9.966], [9.526, 5.107, 14.656], [9.304, 1.963, 7.719], [8.185, 0.977, 10.723], [8.743, 6.346, 7.905], [9.842, 10.011, 7.827], [0.839, 4.321, 12.736], [4.4, 3.028, 5.567], [7.658, 6.357, 10.181], [3.531, 5.275, 6.961], [5.534, 4.055, 12.781], [2.319, 2.126, 12.216], [7.236, 1.981, 5.815], [2.794, 10.474, 6.479], [9.833, 9.723, 6.227], [7.792, 6.409, 5.377], [8.993, 9.11, 15.438], [9.526, 3.903, 17.091], [3.943, 6.858, 6.587], [9.689, 1.002, 10.076], [7.516, 4.09, 9.0], [9.606, 6.862, 12.28], [2.828, 7.73, 5.774], [3.059, 2.506, 7.602], [2.815, 0.906, 7.832], [7.702, 9.912, 10.736], [2.064, 2.486, 20.763], [0.28, 1.603, 15.239], [5.614, 5.245, 20.28], [1.57, 7.594, 13.134], [0.328, 5.406, 23.947], [3.768, 7.924, 14.745], [8.742, 3.545, 18.989], [9.17, 8.797, 19.017], [2.08, 8.07, 22.842], [7.327, 5.407, 23.947], [9.074, 2.386, 20.777], [0.562, 7.994, 19.096], [7.329, 6.659, 22.363], [8.944, 7.712, 20.757], [9.078, 8.07, 22.845], [7.308, 4.893, 18.332], [7.326, 3.935, 22.559], [5.575, 2.819, 22.849], [0.327, 9.185, 22.559], [9.076, 4.259, 24.374], [7.329, 0.154, 23.953], [7.326, 1.408, 22.371], [3.623, 8.051, 18.879], [0.328, 0.154, 23.953], [5.582, 9.507, 24.374], [2.078, 4.257, 24.377], [0.17, 2.197, 17.086], [0.34, 3.094, 19.13], [7.33, 9.188, 22.556], [6.659, 5.412, 15.513], [7.458, 6.323, 20.13], [6.835, 2.643, 19.566], [5.573, 1.451, 24.326], [9.132, 5.17, 20.182], [2.076, 6.699, 24.315], [0.374, 1.252, 20.254], [5.578, 6.702, 24.317], [3.826, 5.406, 23.945], [3.977, 6.412, 20.086], [3.824, 3.933, 22.557], [9.076, 9.506, 24.377], [9.079, 1.449, 24.326], [1.914, 9.41, 18.613], [1.886, 10.231, 20.449], [5.352, 9.427, 19.148], [2.075, 1.447, 24.328], [2.329, 3.733, 19.124], [5.575, 4.261, 24.371], [5.536, 3.856, 18.556], [9.34, -0.131, 20.378], [5.646, 7.85, 20.543], [2.076, 2.816, 22.852], [0.327, 6.658, 22.362], [3.828, 6.659, 22.362], [2.08, 9.504, 24.372], [3.891, 5.167, 18.363], [9.08, 6.7, 24.319], [3.641, 0.192, 18.711], [8.781, 1.611, 18.106], [0.327, 1.406, 22.37], [7.315, 9.898, 18.934], [5.109, 6.012, 10.836], [9.076, 2.819, 22.851], [5.599, 3.868, 14.827], [3.825, 1.408, 22.37], [5.58, 8.07, 22.843], [2.109, 5.549, 20.202], [3.83, 0.154, 23.952], [3.832, 9.186, 22.559], [7.862, 7.352, 18.449], [7.554, 0.925, 20.321], [0.328, 3.934, 22.56], [8.351, 7.634, 15.242], [5.593, -0.114, 17.17], [3.661, 6.526, 16.29], [2.134, 2.797, 17.318], [1.749, 6.59, 16.424], [0.521, 5.987, 13.694], [7.989, -0.108, 15.291], [-0.084, 9.156, 14.57], [1.437, 3.686, 10.18], [10.356, 8.793, 12.264], [9.37, 9.298, 17.033], [2.502, 10.018, 16.526], [0.716, 0.542, 18.314], [3.911, 1.048, 16.864], [2.696, 9.991, 13.436], [4.084, 2.706, 19.318], [3.872, 4.89, 15.07], [8.409, 5.866, 16.332], [7.237, 0.974, 13.9], [0.22, 6.366, 20.382], [3.587, 1.093, 20.468], [3.982, 8.024, 12.181], [7.608, 0.322, 17.143], [8.282, 1.565, 12.22], [3.994, 0.938, 12.591], [9.212, 3.364, 13.527], [4.609, 1.726, 14.3], [5.536, 0.283, 20.53], [5.477, 3.017, 16.729], [1.264, -0.061, 15.064]]}, "run_times": ["melt and quench of 2 cells with the learned potential PET-MAD, 64 runs (174 atoms): 2,159 to 5,844 s each on 4 vCPUs (AMD EPYC, Intel Xeon).", "r²SCAN relaxation, 128 runs (174 atoms): 508 to 2,954 s each on 16 vCPUs (AMD EPYC, Intel Xeon).", "HSE06 single point, 4 runs (174 atoms): 959 to 1,443 s each on 16 vCPUs (AMD EPYC)."]}